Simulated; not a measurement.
{"step": "Ni(CH2CHCH2)2* → Ni(CH2CHCH2)(CH2CCH2)* + H*", "covered_by": "N(CH3)2*, 3 in the cell, or 2.6 a nm²", "face": "NiSi₂(111)", "about": "Part of a network of reactions for the thermal atomic layer deposition of NiSi2 on itself. The slab was cut from the crystal at rev-vdW-DF2's lattice (a = 5.437 Å), and is 10.9 Å thick, with its lowest 50% of atoms held and Si outermost. In rev-vdW-DF2 it had the lowest surface energy of 18 endings of 9 low-index faces that aren't polar, each in its smallest cell, at chemical potentials midway between those of the film's equilibria with its two neighbouring solids. In rev-vdW-DF2's tests of this slab with Cl, CO and an adatom, a finer k-mesh than the energies' moved an energy of adsorption by up to 0.02 eV (2.5%), a wider cell (where the site was the same) by 0.009 eV (1.1%), and more held layers by 0.01 eV (1.2%), where the percentages are of those energies' mean size.", "method": "Plane-wave PAW DFT in our DFT code. rev-vdW-DF2 made the structures and vibrations, from starts that learned potentials proposed, and r²SCAN+rVV10, optB88-vdW and RPBE are single points on those structures. optB88-vdW is close kin to rev-vdW-DF2, so their agreement shows little. RPBE has no dispersion, so it binds large fragments too weakly, to the slab and to each other. A star marks what is adsorbed. Energies are electronic, with no zero-point energy unless they say so. PET-MAD ran with D3 dispersion. The slab is Ni36Si72, with its lowest 54 atoms held, in a cell of 1.15 nm² by 27.5 Å, with a dipole correction. Its k-mesh is 2×2 shifted for structures and 3×3 shifted for energies, which are extrapolated from a Gaussian smearing of 0.2 eV. Each energy had a search for lower electronic states. rev-vdW-DF2's also tested for a magnet, and the other methods have spin only where it found one. In a bond or a structure the slab's atoms are marked (s) and the layer's (l), and z is from the slab's highest atom under the layer alone. Atoms count as bonded within 1.22 times the sum of their covalent radii plus 0.1 Å, and hollows of different stacking aren't told apart. Wavenumbers are with the slab held still, so by the reduced mass the stretch of a bond to one of its atoms is too low, by up to about half where that atom is much the lighter. The layer is held still too, so the stretch of a heavy atom's bond to one of its light atoms can be several times too low. The layer's copies are spectators, and whatever the equation names is added to them. Every structure has that same count, which stay whole on the slab but are arranged anew, and its energy is taken against the layer alone, as its own search arranged it, which needn't be the lowest way. What is added can squeeze the spectators into the rest of a small cell, which can cost more than on a wide face at this coverage. Only a metal atom that is added, bare or in a complex, may bond to spectators, and not if one of its ligands is their like. Any other bond to one counts as another species, and so as another step. Whether such a layer would form, or last at a process's temperature, isn't tested here. Each reactant and product is at its lowest found, in a cell of its own with the whole layer. But Ni(CH2CHCH2)2* was sought by landing the free molecule, so a lower form may lie behind a barrier. A path may pass through such a form, and the values still count from the given one.", "the_layer_alone_in_rev-vdW-DF2": {"copies_by_their_bonds": {"N to 1 Si": 3}}, "search": "The learned potential PET-MAD began 18 scans and 40 guesses with the bonds half made, tried tops in 64 further arrangements of the spectators, and refined the lowest. DFT tried 3 of its lowest paths, and a lower one may exist. Moves between sites, of the spectators too, are taken to be faster than the step.", "known_errors": ["Against 15 barriers of small molecules on Ru, Rh, Ir and NiAl, derived from measurements (three are those of functionals that match molecular beams, one of them RPBE), the mean absolute error was 0.41 eV (46% of the mean size) in rev-vdW-DF2, 0.50 (55%) in r²SCAN+rVV10, 0.35 (39%) in optB88-vdW and 0.16 (18%) in RPBE. On average rev-vdW-DF2 put the 7 from the gas 0.56 eV (77%) too low, the 5 splittings on the surface 0.29 eV (31%) too low and the 3 recombinations 0.28 eV (22%) too high. In rev-vdW-DF2, 29 differences between them of over 0.2 eV (0.87 on average) were 58% off, and 86% had the right sign. So rev-vdW-DF2 missed our pass mark (0.2 eV and 25%, with differences under 50% off and 85% right in sign). RPBE met it. Trends between faces are barely tested. No measured case had a halogen, a precursor or a large ligand, or was on Mo or a silicide.", "In all 26 whole reactions that were checked against tabulated enthalpies (of metal halides, carbonyls and RuO₄), all four methods put the way from the gaseous precursor to the film too far uphill, by a mean 1.6 to 1.9 eV a molecule (47% to 57% of the mean size). Their spread doesn't show this error, and how it's shared among the steps is unknown.", "That check is of clean faces. Among spectators only two values were checked, water's binding among O on Ru and CO's barrier to burning among O on Rh (with 0.44 of a layer, against the measured 0.5), and the mean absolute error was 0.18 eV (20% of the mean size) in rev-vdW-DF2, 0.33 (37%) in r²SCAN+rVV10, 0.18 (21%) in optB88-vdW and 0.27 (30%) in RPBE. These are too few for a pass.", "A lower arrangement may exist. A fragment that is no step's reactant has seldom had such a start.", "Of 161 random states and tops on covered faces, a search twice as long from another seed found one lower by over 0.1 eV for 29 (18%), by 1.12 eV at most, and only a higher one for 25. It found one for 1 of the 2 that had none.", "In 14 random cases with no spin in the narrower cells, VASP's r²SCAN+rVV10 gave the saddles' heights over their two ends within 0.008 eV of this program's on average (1.0% of their mean size), and 0.04 eV at worst."], "outcome": "The top is a saddle that was converged on DFT's forces, with a negative curvature along its mode. DFT relaxations from its two sides gave the structures before and after it. Those could stop at 0.05 eV/Å, so either may be a shelf and no true minimum.", "top_above_the_reactants_eV": {"covered": {"r²SCAN+rVV10": 1.63, "optB88-vdW": 1.56, "RPBE": 1.48}, "clean": {"rev-vdW-DF2": 1.43, "r²SCAN+rVV10": 1.5, "optB88-vdW": 1.45, "RPBE": 1.41}}, "top_above_the_free_molecule_eV": {"covered": {"r²SCAN+rVV10": -0.73, "optB88-vdW": -0.71, "RPBE": 1.63, "signs": "differ, but only by RPBE's"}, "clean": {"rev-vdW-DF2": -1.47, "r²SCAN+rVV10": -1.68, "optB88-vdW": -1.53, "RPBE": -0.11}}, "rise_of_the_top_from_the_clean_face_eV": {"r²SCAN+rVV10": 0.95, "optB88-vdW": 0.82, "RPBE": 1.74, "signs": "agree"}, "entrance": "PET-MAD pressed the molecule through the layer onto the slab and lifted it off in several ways, and DFT relaxed only the highest point of the lowest one or two, with the height of its centre held and springs that keep its bonds from stretching far, which can raise it. A point whose layer then moved by over 0.8 Å is passed over, so the easiest way in may be lower. It lay 5.4 Å from the slab, and at -0.18 eV against the free molecule in rev-vdW-DF2. So no clear barrier over the gas was seen, but the potential may hide one further in. The layer moved by up to 0.3 Å in that relaxation, so a point further in may lie higher.", "rates": {"about": "By transition-state theory, at kT/h over the highest in free energy of the top and the two sides, with no tunnelling, diffusion or count of equivalent paths. Where two fragments meet, a constant is per site, and is to be multiplied by both coverages. The adsorbate's atoms vibrate harmonically on a rigid slab, with imaginary modes and those under 50 cm⁻¹ raised to that, which understates the entropy of what is loosely bound. They leave out the layer's own vibrations and the entropy of its arrangements. The products apart have no energy here, so no rise to them is counted.", "°C": [200, 300, 400], "forward": {"rev-vdW-DF2_zero_point_change_to_the_top_eV": -0.18, "rev-vdW-DF2_prefactor_over_the_top_at_300_°C_per_s": "4.3e+13", "log10_rate_constant_per_s": {"rev-vdW-DF2": [-1.0, 1.7, 3.6], "r²SCAN+rVV10": [-1.9, 0.9, 2.9], "optB88-vdW": [-1.2, 1.5, 3.4], "RPBE": [-0.3, 2.3, 4.0], "range": [1.6, 1.4, 1.1], "range_without_RPBE": [0.9, 0.8, 0.7]}}, "from_the_gas": {"about": "Of an ideal gas that is trapped at every collision, and then either leaves or takes this step, on 15 sites a nm². It assumes a free way to where the path begins, which may be a ready hole in the layer, so the real chance may be orders of magnitude lower.", "collisions_per_site_and_s_at_10_Pa": [6800.0, 6200.0, 5700.0], "log10_chance_per_collision_if_the_way_in_is_free": {"rev-vdW-DF2": [0.0, -0.1, -0.3], "r²SCAN+rVV10": [0.0, 0.0, 0.0], "optB88-vdW": [0.0, 0.0, 0.0], "RPBE": [-21.7, -18.7, -16.6], "range": [21.7, 18.7, 16.6], "range_without_RPBE": [0.0, 0.1, 0.3]}}}, "in_rev-vdW-DF2": {"apart": {"Ni(CH2CHCH2)2*": "Ni to 1 Ni and 2 Si; C to 1 Si (×2)"}, "along_the_path": {"before": {"eV_against_the_top_on_the_structures_mesh": -1.55, "parting_C13–H14_Å": 1.1, "bonded": "Ni to 1 Ni and 2 Si; C to 1 Si (×2)"}, "top": {"eV_against_the_top_on_the_structures_mesh": 0.0, "parting_C13–H14_Å": 1.7, "bonded": "Ni to 1 Ni and 2 Si; C to 1 Si (×2)"}, "after": {"eV_against_the_top_on_the_structures_mesh": -0.32, "parting_C13–H14_Å": 2.52, "bonded": "Ni to 1 Ni and 2 Si; C to 1 Si (×2); H to 1 Si"}}, "at_the_top": {"bonds_to_the_slab_Å": {"Ni1–Si(s)": [2.3, 2.36], "Ni1–Ni(s)": [2.52], "C7–Si(s)": [1.93], "C10–Si(s)": [1.93]}, "own_bonds_Å": {"Ni1–C2": 2.15, "Ni1–C5": 2.21, "C2–C5": 1.38, "C5–C7": 1.5, "Ni1–C13": 1.97, "C10–C13": 1.5, "Ni1–H14": 1.49, "C13–C15": 1.35}, "bader_charge_e": -1.42, "bader_charges_e": {"Ni1": 0.13, "C2": -0.13, "C5": -0.09, "C7": -0.61, "C10": -0.6, "C13": -0.18, "C15": -0.07}, "work_function_eV": {"the_layer_alone": 3.94, "with_it": 3.92}, "wavenumbers_cm-1": "825i 75 102 113 131 144 159 165 193 258 267 285 339 375 395 419 498 547 574 632 671 686 702 812 883 904 921 932 1039 1049 1089 1103 1123 1169 1271 1345 1375 1378 1382 1520 1534 1892 2920 2956 2972 2978 3022 3031 3058 3082 3116", "to_the_nearest_spectators_Å": ["H12–H(l) 1.96", "H4–N(l) 2.39", "H4–H(l) 2.63"], "structure_Å": "Ni1 0.00 0.00 1.37; C2 -0.54 -1.51 2.80; H3 0.14 -1.25 3.62; H4 -0.43 -2.51 2.37; C5 -1.68 -0.78 2.58; H6 -1.83 0.12 3.17; C7 -2.88 -1.27 1.83; H8 -3.24 -2.24 2.21; H9 -3.71 -0.55 1.93; C10 2.65 1.59 1.81; H11 3.00 2.49 2.34; H12 3.34 0.77 2.07; C13 1.28 1.19 2.28; H14 1.40 -0.40 1.69; C15 0.79 1.71 3.42; H16 1.34 2.48 3.97; H17 -0.18 1.42 3.84; Ni(s) -0.82 -0.40 -0.98; Si(s) 1.11 -1.42 -0.06; Si(s) -0.72 1.77 -0.01; Si(s) -2.72 -1.46 -0.09; Si(s) 2.96 1.84 -0.08; H(l) 5.28 0.52 1.84; N(l) -0.99 -4.77 1.83; H(l) 2.15 -2.92 2.03"}}, "notes": ["In RPBE the reactant lies above the free molecule at this structure, so barriers and rates from that state mean little there."], "run_times": ["a search for a fragment's layers with the learned potential PET-MAD (189 atoms): 6,676 s on 16 vCPUs (AMD EPYC).", "anneals by molecular dynamics, and relaxations with a learned potential, and not DFT (135 atoms): 94 s on one shared H100.", "relaxations with a learned potential, and not DFT (135 atoms): 1 s on one shared H100.", "rev-vdW-DF2 relaxation of a slab in our DFT code, 5 runs (135 atoms): 136 to 416 s each on 16 vCPUs (AMD EPYC).", "rev-vdW-DF2 single point on a slab in our DFT code, with a search for lower electronic states, 3 runs (135 to 152 atoms): 31 to 1,000 s each on 16 vCPUs (AMD EPYC, Intel Xeon).", "a search for a fragment's poses with the learned potential PET-MAD (125 atoms): 778 s on 16 vCPUs (AMD EPYC).", "a search for a step's saddles with the learned potential PET-MAD, 2 runs (125 to 152 atoms): 1,811 to 2,987 s each on 16 vCPUs (AMD EPYC, Intel Xeon).", "a search for a fragment's poses among spectators with the learned potential PET-MAD (152 atoms): 1,899 s on 16 vCPUs (AMD EPYC).", "rev-vdW-DF2 search for a saddle and its ends in our DFT code, with the learned potential PET-MAD choosing the steps (152 atoms): 6,915 s on 16 vCPUs (Intel Xeon).", "r²SCAN+rVV10 single point on a slab in our DFT code, with a search for lower electronic states, 2 runs (135 to 152 atoms): 149 to 179 s each on 16 vCPUs (AMD EPYC).", "optB88-vdW single point on a slab in our DFT code, with a search for lower electronic states, 2 runs (135 to 152 atoms): 60 to 248 s each on 16 vCPUs (AMD EPYC, Intel Xeon).", "RPBE single point on a slab in our DFT code, with a search for lower electronic states, 2 runs (135 to 152 atoms): 40 to 84 s each on 16 vCPUs (AMD EPYC, Intel Xeon).", "rev-vdW-DF2 force constants of an adsorbate by finite differences in our DFT code, 3 runs (152 atoms): 601 to 1,284 s each on 16 vCPUs (AMD EPYC, Intel Xeon)."]}